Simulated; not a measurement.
{"formula": "Eu2O3", "space_group": "C2/m", "property": "Mössbauer parameters", "of": {"nucleus": "151Eu"}, "method": {"name": "r²SCAN", "program": "dft", "known_error": "In our tests its isomer shifts missed 26 measured ones by 1.3 mm/s on average, of a range of 14."}, "notes": ["The parameters are for atoms at rest. Velocities are for the γ ray of 21.54 keV. The coupling is eQVzz, for the ground level's tabulated quadrupole moment Q of +903 mb (Stone, IAEA, INDC(NDS)-0833, 2021). A site's number counts its element's sites in the structure's order.", "The isomer shift is against EuF₃, from the density at the nucleus by a straight line that is fitted to the measured shifts of 26 sites. It spreads the shifts of Eu(II) about half as widely again as they are measured. For Eu(III) it has held only in oxides and a fluoride. Beside Cl and Br, r²SCAN left that ion partly divalent, and its shift 4 mm/s too low. We haven't compared this nucleus's calculated couplings with measured ones.", "Spin–orbit coupling is left out, which can move the gradients at and beside Eu. In our tests it moved some heavy elements' by next to nothing, and Bi's in Bi₂Se₃ by over half.", "The gradients are those of the magnetic state, whose order, uneven filling of the orbitals or slight distortion can give a site a gradient or an asymmetry that the structure's symmetry forbids.", "The line was fitted to shifts from −13.6 to +0.8 mm/s, so one outside that range may be further off.", "The remaining notes are on the crystal's structure and ground state.", "A real form can lie above another if it is made at high pressure or temperature. DFT can also misrank two forms, as r²SCAN puts rutile above anatase, and hcp Co above bcc.", "r²SCAN puts Eu's filled 4f levels too high, which narrows the gap of a compound of divalent Eu or closes it, and its volume can be 5% too small. It also binds trivalent Eu too weakly, by about 0.6 eV for each Eu atom beyond its usual error, in our test against measurement.", "Beside the open 4f shell of trivalent Ce, Eu or Yb, the gap in r²SCAN usually opens at the 4f levels, and was 4 to 8 times too narrow in our tests on five oxides.", "r²SCAN can choose the wrong magnetic order, or give one to a crystal that really has none."], "caution": "The crystal's structure or ground state is in some doubt; see the notes after the results.", "structure": {"cell": {"a": 13.88, "b": 3.648, "c": 8.786, "beta": 99.49}, "sites": [["Eu", "4i", 0.1371, 0, 0.4911], ["Eu", "4i", 0.186, 0, 0.1356], ["Eu", "4i", 0.4656, 0, 0.1902], ["O", "2a", 0, 0, 0], ["O", "4i", 0.0256, 0, 0.6571], ["O", "4i", 0.2983, 0, 0.3696], ["O", "4i", 0.3251, 0, 0.0252], ["O", "4i", 0.3704, 0, 0.7107]], "relaxed_in": "r²SCAN", "starting_structure": "a calculated one from the Materials Project"}, "values": {"sites": {"Eu1": {"isomer_shift_mm_per_s": 1.5, "quadrupole_coupling_mm_per_s": null}, "Eu2": {"isomer_shift_mm_per_s": 1.6, "quadrupole_coupling_mm_per_s": null}, "Eu3": {"isomer_shift_mm_per_s": 1.7, "quadrupole_coupling_mm_per_s": null}}, "mean_isomer_shift_mm_per_s": 1.6}, "ground_state": {"method": "r²SCAN", "program": "dft", "energy_above_hull_meV_per_atom": 28, "magnetic_order": "ferromagnetic"}, "notes_on_the_results": {"notes": ["At Eu1 the calculation gives a quadrupole coupling eQVzz of +5.64 mm/s, from Vzz = +4.49 along a and η = 0.66, with Vzz in 10²¹ V/m².", "At Eu2 the calculation gives a quadrupole coupling eQVzz of +9.53 mm/s, from Vzz = +7.58 at 33° to its shortest bond (to O) and η = 0.51, with Vzz in 10²¹ V/m².", "At Eu3 the calculation gives a quadrupole coupling eQVzz of +26.29 mm/s, from Vzz = +20.9 at 79° to its shortest bond (to O) and η = 0.51, with Vzz in 10²¹ V/m².", "No quadrupole coupling is given as a value, since the f shell isn't half full, and this calculation can't be relied on for which of its orbitals are filled.", "No hyperfine field is given, since in our tests at Eu and Gd its contact part was 3 to 8 times the whole measured field.", "The remaining notes are on the crystal's structure and ground state.", "The crystal lies 28 meV per atom above another structure of this formula, a measured one (COD 2300536) in space group Ia-3.", "Its Eu has a moment of about 6 μB, which marks it as trivalent, or nearly so. The real trivalent ion has no moment in its ground state, since its orbital moment, which is left out here, cancels its spin. r²SCAN also puts its one empty majority-spin 4f level at or just above the Fermi level, which closes any real gap or makes it far too narrow."]}, "run_times": {"this_property": ["r²SCAN single point with electric field gradients, 2 runs (15 atoms, spin-polarised): 3.1 min (432 k-points) and 6.4 min (960 k-points) on 16 vCPUs (AMD EPYC)."]}}